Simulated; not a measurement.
{"formula": "Ca2Ge7O16", "space_group": "P-4b2", "property": "infrared spectrum", "method": {"name": "r²SCAN, from the harmonic vibrations at Γ and the Born charges", "program": "dft", "known_error": "In our tests of r²SCAN on 200 measured infrared and Raman lines of 41 crystals, half of the frequencies were within 1.6% and nine in ten within 7%, soft ones worst, but no intensity was compared with a measurement."}, "notes": ["By symmetry, the optical modes are 17A1 + 17B1, seen in Raman spectra alone; 19B2 + 37E, seen in both Raman and infrared spectra; and 20A2, seen in neither.", "The lines are at their harmonic, transverse frequencies. Stability away from Γ wasn't calculated. Only some are described one by one, mostly the strongest. Intensities are areas, averaged over directions and for a mole of the formula as it's written. A relative one has the largest as 100, and is null where symmetry forbids the line. Brackets give the direction of the field that is absorbed. Only the main shares of the kinetic energy are given. A line with no motion named may still stretch bonds.", "The remaining notes are on the crystal's structure and ground state.", "The gap in r²SCAN is typically 20 to 30% too narrow, by our tests."], "caution": "Some of these results are doubtful; see the notes after them.", "structure": {"cell": {"a": 11.372, "c": 4.651}, "sites": [["Ca", "4g", 0.1648, 0.6648, 0], ["Ge", "2d", 0, 0.5, 0.5], ["Ge", "4g", 0.3664, 0.8664, 0], ["Ge", "8i", 0.0666, 0.1875, 0.4904], ["O", "8i", 0.001, 0.3833, 0.2519], ["O", "8i", 0.0279, 0.2805, 0.7759], ["O", "8i", 0.0678, 0.8598, 0.3387], ["O", "8i", 0.1698, 0.2343, 0.2312]], "relaxed_in": "r²SCAN", "starting_structure": "a measured one from the Crystallography Open Database"}, "values": {"infrared_active_lines": 56, "strongest_line_cm-1": 719, "its_intensity_km_per_mol": 2516, "total_intensity_km_per_mol": 16707, "highest_polar_longitudinal_frequency_cm-1": 883, "lines": [{"frequency_cm-1": 43, "symmetry": "B2 (∥ c)", "relative_intensity": 0, "raman_active": true, "kinetic_energy": "Ge 41%, O 31%, Ca 28%"}, {"frequency_cm-1": 238, "symmetry": "E (⊥ c)", "relative_intensity": 22, "raman_active": true, "kinetic_energy": "O 75%"}, {"frequency_cm-1": 355, "symmetry": "B2 (∥ c)", "relative_intensity": 29, "raman_active": true, "kinetic_energy": "Ge 70%, O 23%"}, {"frequency_cm-1": 521, "symmetry": "E (⊥ c)", "relative_intensity": 89, "raman_active": true, "kinetic_energy": "O 75%, Ge 25%", "motion": "stretches Ge–O"}, {"frequency_cm-1": 695, "symmetry": "B2 (∥ c)", "relative_intensity": 31, "raman_active": true, "kinetic_energy": "O 88%", "motion": "stretches Ge–O"}, {"frequency_cm-1": 713, "symmetry": "E (⊥ c)", "relative_intensity": 47, "raman_active": true, "kinetic_energy": "O 87%", "motion": "stretches Ge–O"}, {"frequency_cm-1": 719, "symmetry": "E (⊥ c)", "relative_intensity": 100, "raman_active": true, "kinetic_energy": "O 88%", "motion": "stretches Ge–O"}, {"frequency_cm-1": 735, "symmetry": "B2 (∥ c)", "relative_intensity": 86, "raman_active": true, "kinetic_energy": "O 84%, Ge 16%", "motion": "stretches Ge–O"}, {"frequency_cm-1": 856, "symmetry": "E (⊥ c)", "relative_intensity": 23, "raman_active": true, "kinetic_energy": "O 93%", "motion": "stretches Ge–O"}, {"frequency_cm-1": 871, "symmetry": "B1", "relative_intensity": null, "raman_active": true, "kinetic_energy": "O 93%", "motion": "stretches Ge–O"}], "all_absorbing_lines_cm-1": [43, 85, 103, 113, 115, 132, 150, 156, 171, 182, 184, 204, 209, 214, 218, 225, 238, 253, 258, 266, 270, 282, 299, 313, 316, 328, 332, 355, 365, 383, 391, 397, 446, 467, 476, 509, 511, 511, 521, 541, 550, 563, 585, 607, 695, 700, 713, 719, 735, 776, 806, 818, 832, 856, 858, 871], "their_relative_intensities": [0, 0, 0, 0, 1, 2, 1, 0, 1, 7, 7, 1, 16, 2, 7, 6, 22, 0, 19, 5, 8, 9, 5, 12, 12, 5, 5, 29, 10, 15, 6, 5, 1, 2, 19, 5, 1, 2, 89, 14, 7, 0, 8, 1, 31, 3, 47, 100, 86, 1, 5, 0, 0, 23, 1, 0]}, "ground_state": {"method": "r²SCAN", "program": "dft", "energy_above_hull_meV_per_atom": 2, "magnetic_order": "none"}, "notes_on_the_results": {"notes": ["The second strongest line, at 521 cm⁻¹, is 89% as strong as the strongest, so a small error could make them change places.", "The Born charges, as means over directions and each element's atoms, are 2.53 for Ca, 3.67 for Ge and −1.92 for O.", "The stiffness against its softest strain is too small, or too uncertain, to tell whether the structure is mechanically stable."]}, "run_times": {"this_property": ["r²SCAN DFPT Γ-point phonons, permittivity and Born charges with their ground state (50 atoms, 16 k-points, 128-point k-mesh for the field's response in a reduced basis): 60 min on 16 vCPUs (AMD EPYC)."]}}